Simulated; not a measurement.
{"formula": "LaGaO3", "space_group": "Pnma", "property": "point defect", "of": {"defect": "interstitial Ga"}, "method": {"name": "r²SCAN supercell at one k-point, searched from several starting structures in PBEsol, corrected for its size, and set against HSE06's band edges", "program": "VASP 6.6.1, with our DFT code for the band edges and the permittivity, and pydefect 0.10.1 for the correction", "known_error": "This sort of defect wasn't checked systematically, but donors' levels deeper than 0.1 eV were 0.4 eV from measured ones on average, and anion vacancies' 0.6 eV; formation energies were 0.5 eV off for Schottky and Frenkel pairs, nearly all in halides, and a like calculation of neutral oxygen vacancies was 0.8 eV off."}, "notes": ["Charges from +3 to +1 were calculated, in a supercell of 80 atoms whose images lie 11.0 Å apart. There, at one mean-value k-point, away from Γ, VASP relaxed nine defect structures with PBEsol, and then, with r²SCAN, the best at each charge that the defect held. A relaxation stops, often at its first step in the second functional, once it is predicted to gain under 4 meV more in the first or 8 meV in the second, and that gain is counted. One that runs out of steps may have up to 50 meV left. The size correction (after Kumagai and Oba) uses a static permittivity of 25 to 31 by axis.", "Each charge's spin was chosen in PBEsol, at a k-point that splits degenerate levels, so a higher one may be the true one. Only its likeliest places were calculated, so a lower one may have been missed. Only the nearest neighbours are listed, so longer bonds may be left out. HSE06 often makes so wide a gap too narrow, by a few tenths of an eV or, in the widest, by over 2 eV, so levels may lie further from one edge or both than is given, and one just inside the true gap may be missed. The edges' error also passes into the formation energies of charged states, and of those with a shallow or localised carrier.", "The remaining notes are on the crystal's structure and ground state.", "The gap in r²SCAN is typically 20 to 30% too narrow, by our tests."], "caution": "Some of these results are doubtful; see the notes after them.", "values": {"host_band_gap_eV": 5.42, "stable_charges": [3, 1], "further_charges_may_be_stable": true, "transition_levels": [{"charges": "+3/+1", "above_valence_band_eV": 3.47, "below_conduction_band_eV": 1.95}], "formation_energy_with_fermi_level_at_valence_band_top_eV": {"+3": -3.4, "+2": 0.1, "+1": 3.54}, "formation_energy_with_fermi_level_in_mid_gap_eV": 4.73, "growth_for_these_energies": {"favours_the_defect": "most", "chemical_potentials_from_elements_at_0_K_eV": {"Ga": 0.0}, "in_equilibrium_with": ["elemental Ga"]}, "opposite_growth": {"chemical_potentials_from_elements_at_0_K_eV": {"Ga": -3.86}, "in_equilibrium_with": ["O₂ gas at 1000 K and 1 bar", "solid La₄Ga₂O₉ from the Materials Project"], "adds_to_formation_energy_eV": 3.86}, "capture_of_a_carrier": {"charge_before": 1, "captures": "hole", "zero_phonon_line_eV": 3.44, "relaxation_energy_eV": 1.01, "mean_phonon_energy_meV": 59, "huang_rhys_factor": 17.3, "classical_barrier_to_nonradiative_capture_eV": 1.45, "emission_peak_if_radiative_eV": 2.43, "emission_width_at_300_K_eV": 0.64}}, "structure": {"cell": {"a": 5.501, "b": 7.782, "c": 5.523}, "sites": [["La", "4c", 0.0203, 0.25, 0.4947], ["Ga", "4a", 0, 0, 0], ["O", "4c", -0.0086, 0.25, 0.9307], ["O", "8d", 0.2262, 0.5371, 0.7267]], "relaxed_in": "r²SCAN", "starting_structure": "a measured one from the Crystallography Open Database"}, "ground_state": {"method": "r²SCAN", "program": "our DFT code", "energy_above_hull_meV_per_atom": 0, "magnetic_order": "none"}, "notes_on_the_results": {"notes": ["Aligned by the mean electrostatic potential, HSE06's valence-band top lies 0.76 eV below r²SCAN's, and its conduction-band bottom 0.27 eV above r²SCAN's, whose gap is 4.38 eV with the supercell's settings. Unless it is said below, a deep level stays put while those edges move, so its depth changes by that edge's shift.", "The level (+3/+1) takes more than one electron at once, but there the charge +2 lies 0.03 eV higher, so near that a negative U isn't shown. It isn't known whether the defect can turn negative.", "At a charge of +3, it has 5 O at 1.79 to 2.04 Å, and one La atom has moved 0.8 Å away from it. At a charge of +1, it has 3 O at 1.98 Å, and one La atom has moved 1.0 Å away from it.", "At a charge of +1 the defect can capture a hole from the valence-band top, which frees 3.44 eV. The atoms then move, by 3.4 amu^½ Å in mass-weighted distance, and give 1.01 eV to phonons, so the emission peaks at 2.43 eV. Of that relaxation, 0.33 eV is the correction for the cell's size, mostly for the ions' polarisation beyond it. The motion and its forces are only those within the cell. By the forces that set off that motion, the phonons' mean energy is 59 meV, and so the Huang–Rhys factor is 17. That makes the band 0.57 eV wide at half its height in the cold, and 0.64 eV at 300 K. The two states' parabolas cross 1.5 eV up, which is the classical barrier to capture without light. Any error in HSE06's gap passes into these energies. This capture is at the level (+2/+1), 3.44 eV above the valence-band top and 1.98 eV below the conduction-band bottom. That isn't among the levels above, since the state at a charge of +2 misses being stable by 0.03 eV where it comes nearest. In that state, with one unpaired electron and 68% of the atoms' spin on one Ga and one La, it has 3 O at 1.86 to 1.89 Å, and one La atom has moved 1.0 Å away from it. Stiff modes rule the phonons' mean energy, so the Huang–Rhys factor is a lower bound. The hole is taken from its band's edge, though by this method it first traps itself in this crystal, by 0.43 eV, which would lower the zero-phonon line by as much. In our tests in GaN, this method's emission peaks were 0.15 to 0.9 eV too low.", "These further numbers aren't settled. With a calculated band mass of 0.47 free-electron masses, a hydrogen-like model would bind the electron at a charge of 0 by under 0.01 eV.", "No charge more negative than +1 was calculated. The defect may rearrange again to take more carriers, so which of those are stable isn't known.", "These numbers aren't settled, and are only for information. With the Fermi level at the valence-band top, the formation energy came out at 8.95 eV or less at a charge of 0. A bound isn't a run's energy, but that of the next charge with a weakly bound carrier added.", "O₂ is taken as no richer than at 1000 K and 1 bar, and all else is at 0 K. With the Fermi level less than 1.13 eV above the valence-band top its energy is below zero, so it would form until it had pushed the Fermi level back."]}, "run_times": {"this_property": ["Our DFT code, r²SCAN single point (20 atoms, 36 k-points): 8 s on 4 vCPUs (AMD EPYC).", "Our DFT code, HSE06 single point with band energies (20 atoms, 24 k-points, bands at 4 k-points): 86 s on 16 vCPUs (AMD EPYC).", "Our DFT code, r²SCAN single point with band energies (20 atoms, 72 k-points, bands at 4 k-points): 15 s on 4 vCPUs (AMD EPYC).", "Our DFT code, r²SCAN DFPT Γ-point phonons, permittivity and Born charges with their ground state (20 atoms, 36 k-points, further k-points of its own for the field's response): 46 s on 16 vCPUs (AMD EPYC).", "pydefect, finite-size charge corrections, 14 runs: 2 to 4 s each on 4 vCPUs, summing to 32 s.", "Its runs, timed or not, include those on the perfect crystal, and any on an element, but not those behind its hull of competing phases."]}}